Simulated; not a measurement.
{"formula": "YMg5Pt", "space_group": "Cmcm", "property": "relaxed structure and formation energy", "method": {"name": "r²SCAN", "program": "dft", "known_error": "On alloys and other crystals with few anions or none in our tests, it missed measured formation enthalpies by 0.05 eV per atom and volumes by 1.5% on average. Its competing phases and elements may have used any of our builds. Put on one zero, their energies agreed within 0.13 meV per atom in nine of ten, but about one magnetic run in fifty ended in another state."}, "notes": ["A learned potential took the relaxation's first steps, and DFT finished it. No distortion of lower symmetry was looked for, except any that an order of spins or orbitals brings, so the crystal may be unstable against one.", "The values with spin–orbit coupling rest on a further run, with no atom moved. All the others leave it out.", "The hull is built from a list of measured and predicted phases of these elements, in the same method. Most of those were relaxed by a learned potential and then loosely by DFT, which in a few left the potential's cell as it was.", "In our tests the cohesive energies of 22 transition metals missed by 0.4 eV per atom on average, and a compound carries its elements' errors in proportion.", "The states at the Fermi level are averaged over about 0.1 eV.", "A label such as Mg1 counts that element's sites, in the structure's order.", "The formation energy is relative to hcp Y (ferromagnetic in r²SCAN, unlike the real metal; the moments lower that metal by about 40 meV per Y atom), hcp Mg and fcc Pt.", "Our list of phases has no other structure of this formula, so none was compared."], "values": {"formation_energy_eV_per_atom": -0.436, "energy_above_hull_meV_per_atom": 3, "cohesive_energy_eV_per_atom": 3.06, "band_gap_eV": 0.0, "states_at_fermi_level_per_eV_per_atom": 0.41, "unenhanced_sommerfeld_coefficient_mJ_per_K2_per_mol_of_atoms": 0.97, "density_g_per_cm3": 4.38, "volume_Å3_per_atom": 21.94, "magnetic_order": "none", "formation_energy_with_spin_orbit_eV_per_atom": -0.428, "band_gap_with_spin_orbit_eV": 0.0, "states_at_fermi_level_with_spin_orbit_per_eV_per_atom": 0.41, "dimensions_of_bonding": 3, "is_polar": false, "nearest_neighbours_Å": {"Mg–Pt": 2.69, "Y–Pt": 2.92, "Mg–Mg": 3.0}, "neighbours": {"Y": "3 Pt (1 at 2.92 and 2 at 3.05 Å) and 12 Mg at 3.28 to 3.64 Å", "Mg1": "10 Mg (4 at 3.11, 2 at 3.14 and 4 at 3.19 Å) and 2 Y at 3.64 Å", "Mg2": "1 Pt at 2.69 Å, 9 Mg at 3.11 to 3.19 Å and 2 Y at 3.41 Å [cuboctahedron]", "Mg3": "2 Pt at 2.79 Å, 7 Mg at 3.00 to 3.18 Å and 3 Y (1 at 3.28 and 2 at 3.40 Å) [distorted cuboctahedron]", "Pt": "6 Mg (2 at 2.69 and 4 at 2.79 Å) and 3 Y (1 at 2.92 and 2 at 3.05 Å)"}, "lowest_mixture_of_other_formulas": [{"formula": "Y5Mg16Pt5", "space_group": "Cmcm", "share_of_atoms": 0.743, "formation_energy_eV_per_atom": -0.591, "structure_is_by_analogy": true}, {"formula": "Mg", "share_of_atoms": 0.257}], "energy_above_that_mixture_meV_per_atom": 3}, "structure": {"cell": {"a": 4.418, "b": 10.046, "c": 13.84}, "sites": [["Y", "4c", 0, 0.1125, 0.25], ["Mg", "4a", 0, 0, 0], ["Mg", "8f", 0, 0.2954, 0.5749], ["Mg", "8f", 0, 0.4024, 0.1415], ["Pt", "4c", 0, 0.8216, 0.25]], "relaxed_in": "r²SCAN", "before_relaxation": {"source": "a guess, made by putting other elements into another crystal's structure, and relaxing or resizing it with learned potentials", "space_group": "Cmcm", "cell": {"a": 4.332, "b": 10.062, "c": 14.116}, "sites": [["Y", "4c", 0, 0.1093, 0.25], ["Mg", "4a", 0, 0, 0], ["Mg", "8f", 0, 0.2977, 0.5742], ["Mg", "8f", 0, 0.3992, 0.1421], ["Pt", "4c", 0, 0.8136, 0.25]]}}, "notes_on_the_results": {"notes": ["The relaxed crystal is itself among the listed phases, one built by analogy with a form of NdMg₅Ni.", "No moments survive from a start with parallel spins."]}, "run_times": {"relaxation_and_ground_state": ["The learned potential PET-MAD, first guess at the structure, which DFT may not use (14 atoms): 12 s on 4 vCPUs (AMD EPYC).", "r²SCAN single point, 2 runs (14 atoms): 10 s (120 k-points, light settings) and 18 s (40 k-points, spin-polarised) on 4 vCPUs (AMD EPYC).", "r²SCAN single point, 2 runs (14 atoms): 9 s (120 k-points, spin-polarised, light settings) and 10 s (288 k-points) on 16 vCPUs (AMD EPYC).", "r²SCAN relaxation (14 atoms, 180 k-points, 9 steps): 23 s on 16 vCPUs (AMD EPYC).", "r²SCAN single point with band energies (14 atoms, 160 k-points, bands at 147 k-points): 18 s on 16 vCPUs (AMD EPYC).", "r²SCAN single point with density of states (14 atoms, 96 k-points, 768-point k-mesh for the density of states): 14 s on 16 vCPUs (AMD EPYC).", "r²SCAN+SOC single point with density of states (14 atoms, 96 k-points, 768-point k-mesh for the density of states): 36 s on 16 vCPUs (AMD EPYC).", "Together these used 32 vCPU-minutes."]}}